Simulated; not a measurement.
{"formula": "TeSe", "space_group": "P1", "property": "surface energy and band edges", "of": {"face": "(1 1 -1)", "terminations": ["half a plane of Se, with Se at 0.39 Å and Te at 1.55 Å beneath it as cut", "half a plane of Se, with Te at 0.28 Å, Te at 1.54 Å, Se at 1.79 Å and Te at 1.97 Å beneath it as cut"]}, "method": {"name": "r²SCAN+rVV10 on a slab, with HSE06 for the band edges that are marked so", "program": "dft", "known_error": "We haven't tested such a face's values against measurement."}, "notes": ["Layers, chains or molecules can stay where the learned potential left them, with forces under the limit, so the outer atoms' moves are unsure.", "The cut leaves half of one plane on each side, and a face that ends in a whole plane can have very different values.", "The cut breaks 1.9 Te–Se (2.61 to 2.65 Å) bonds per nm², for the two new faces together.", "The slab's two sides differ, so its energy and stress are their means, and any pair of numbers is in the order of the terminations.", "The slab is bare and stoichiometric. A learned potential (PET-OMat) chose its cut and starting positions, from which r²SCAN+rVV10 relaxed it, with its middle held. A reconstruction may have been missed.", "The remaining notes are on the crystal's structure and ground state.", "Without spin–orbit coupling, a narrow gap in r²SCAN+rVV10 of a compound of Sb, Te, Hg or Tl can be too wide as well as too narrow.", "With spin–orbit coupling a gap in r²SCAN+rVV10 is usually too narrow, so it needn't be nearer the real one than the gap without."], "caution": "Some of these results are doubtful; see the notes after them.", "structure": {"cell": {"a": 4.314, "b": 4.361, "c": 10.986, "alpha": 89.07, "beta": 89.46, "gamma": 61.12}, "sites": [["Te", "1a", 0, 0, 0], ["Te", "1a", 0.0043, 0.9924, 0.5149], ["Te", "1a", 0.7362, 0.7229, 0.336], ["Se", "1a", 0.5047, 0.2229, 0.1666], ["Se", "1a", 0.504, 0.23, 0.6816], ["Se", "1a", 0.7339, 0.7725, 0.8357]], "relaxed_in": "r²SCAN+rVV10", "starting_structure": "a calculated one from the Materials Project", "slab": {"atoms": 84, "thickness_A": 24.6, "surface_cell": {"a": 8.82, "b": 11.84, "gamma": 100.1}}}, "values": {"mean_surface_energy_J_per_m2": 0.29, "ionisation_energy_eV": null, "electron_affinity_eV": null, "mean_tensile_surface_stress_averaged_over_directions_N_per_m": 0.3, "outer_atoms_move_out_from_slab_middle_A": [{"Se": -0.17}, {"Se": -0.14}]}, "ground_state": {"method": "r²SCAN+rVV10", "program": "dft", "energy_above_hull_meV_per_atom": 2, "magnetic_order": "none"}, "notes_on_the_results": {"notes": ["Once relaxed, the slab seems to have an electric field inside, which tilts its levels from one face to the other. So its levels are unreliable, and aren't given as values.", "Relaxing forms new Te–Se bonds of 2.53 Å in place of severed ones.", "It moves Se atoms by up to 1.3 Å, so the values are of a face that has rearranged, and may no longer end as it was cut.", "The values leave out spin–orbit coupling, which takes the crystal's gap from 0.65 to 0.51 eV, and can move both band edges.", "Another cut of this face gives 0.3 J/m², as the mean of its two sides."]}, "run_times": {"this_property": ["The learned potential PET-OMat, first guess at the structure, which DFT may not use (6 atoms): 7 s on 4 vCPUs (Intel Xeon).", "The learned potential PET-OMat, screening and relaxations of candidate slabs, 6 runs (at most 128 atoms): from 46 s (1 face) to 2.6 min (14 faces) on 16 vCPUs (AMD EPYC), summing to 8.4 min.", "r²SCAN+rVV10 single point, 45 runs: from 6 s (6 atoms, 210 k-points) to 6.8 min (84 atoms, 35 k-points, cell with vacuum) on 16 vCPUs, summing to 81 min.", "r²SCAN+rVV10 single point, 3 runs (6 atoms, 189 k-points): 16 to 17 s each on 4 vCPUs (AMD EPYC), summing to 50 s.", "r²SCAN+rVV10 relaxation in a fixed cell, 12 runs (6 k-points, cell with vacuum): from 80 s (48 atoms, 7 steps) to 4.0 min (84 atoms, 7 steps) on 16 vCPUs, summing to 31 min.", "r²SCAN+rVV10 single point with band energies, 6 runs (12 k-points, bands at 17 k-points, cell with vacuum): from 4.0 min (72 atoms) to 6.4 min (84 atoms) on 16 vCPUs (AMD EPYC), summing to 32 min.", "r²SCAN+rVV10 single point with band energies, 2 runs (6 atoms, bands at 1 k-point): 10 s (96 k-points) and 11 s (112 k-points) on 4 vCPUs (AMD EPYC).", "HSE06 single point with band energies (6 atoms, 96 k-points, bands at 6 k-points): 44 s on 16 vCPUs (AMD EPYC).", "HSE06 single point, 6 runs (4 k-points, cell with vacuum): from 49 min (48 atoms) to 4.1 h (60 atoms) on 32 vCPUs, summing to 13 h.", "Together these used 450 vCPU-hours.", "These runs were for 10 cuts of its faces together."]}}